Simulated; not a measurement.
{"step": "Ru(PF3)3* → Ru(PF3)2* + PF3*", "face": "RuAl(100)", "about": "Part of a network of reactions for the thermal atomic layer deposition of RuAl on itself. The slab was cut from the crystal at rev-vdW-DF2's lattice (a = 2.993 Å), and is 8.8 Å thick, with its lowest 57% of atoms held and Al outermost. In rev-vdW-DF2 it had the lowest surface energy of 8 endings of 5 low-index faces that aren't polar, each in its smallest cell, at chemical potentials midway between those of the film's equilibria with its two neighbouring solids. In rev-vdW-DF2's tests of this slab with Cl, CO and an adatom, a finer k-mesh than the energies' moved an energy of adsorption by up to 0.02 eV (0.9%), a wider cell (where the site was the same) by 0.02 eV (0.9%), and more held layers by 0.02 eV (1.2%), where the percentages are of those energies' mean size.", "method": "Plane-wave PAW DFT in our DFT code. rev-vdW-DF2 made the structures and vibrations, from starts that learned potentials proposed, and r²SCAN+rVV10, optB88-vdW and RPBE are single points on those structures. optB88-vdW is close kin to rev-vdW-DF2, so their agreement shows little, and RPBE has no dispersion, so it binds large fragments too weakly. A star marks what is adsorbed. Each fragment is alone in its cell on a clean face, where a film that grows is crowded and rough. Energies are electronic, with no zero-point energy unless they say so. The slab is Al72Ru54, with its lowest 72 atoms held, in a cell of 1.61 nm² by 27.5 Å, with a dipole correction. Its k-mesh is 2×2 shifted for structures and 3×3 for energies, which are extrapolated from a Gaussian smearing of 0.2 eV. Each energy had a search for lower electronic states. rev-vdW-DF2's also tested for a magnet, and the other methods have spin only where it found one. Wavenumbers are with the slab held still, so by the reduced mass the stretch of a bond to one of its atoms is too low, by up to about half where that atom is much the lighter. Reactants and products are each at their lowest found, and apart, from runs that aren't among those timed here. Atoms count as bonded within 1.22 times the sum of their covalent radii plus 0.1 Å, and hollows of different stacking aren't told apart.", "search": "The learned potential PET-MAD began 18 scans and 40 guesses with the bonds half made, and refined the lowest, which it also tried at 24 other places. Another learned potential climbed from 32 copies of the lowest tops. DFT tried 3 of the lowest paths, and a lower one may exist. Moves between sites and conformers are taken to be faster than the step. One calculator jumped between all these structures, which is the likely cause of any warning on its trajectory's energy.", "known_errors": ["Against 15 barriers of small molecules on Ru, Rh, Ir and NiAl, derived from measurements (three are those of functionals that match molecular beams, one of them RPBE), the mean absolute error was 0.41 eV (46% of the mean size) in rev-vdW-DF2, 0.50 (55%) in r²SCAN+rVV10, 0.35 (39%) in optB88-vdW and 0.16 (18%) in RPBE. On average rev-vdW-DF2 put the 7 from the gas 0.56 eV (77%) too low, the 5 splittings on the surface 0.29 eV (31%) too low and the 3 recombinations 0.28 eV (22%) too high. In rev-vdW-DF2, 29 differences between them of over 0.2 eV (0.87 on average) were 58% off, and 86% had the right sign. So rev-vdW-DF2 missed our pass mark (0.2 eV and 25%, with differences under 50% off and 85% right in sign). RPBE met it. Trends between faces are barely tested. No measured case had a halogen, a precursor or a large ligand, or was on Mo or a silicide.", "In all 26 whole reactions that were checked against tabulated enthalpies (of metal halides, carbonyls and RuO₄), all four methods put the way from the gaseous precursor to the film too far uphill, by a mean 1.6 to 1.9 eV a molecule (47% to 57% of the mean size). Their spread doesn't show this error, and how it's shared among the steps is unknown.", "A random 162 steps were searched again on PET-MAD alone, about three times as hard and from another seed. In rev-vdW-DF2 its top was over 0.1 eV lower (about 14% of a typical barrier) in 24, and that much higher in 11. Only 10 of the lower ones were converged saddles that lead to the products, and those were at most 0.5 eV lower.", "As a test of the program alone, VASP made r²SCAN+rVV10 single points on the same structures for 1099 steps of smaller fragments without spin. Its barriers differed from our DFT code's by a mean 0.004 eV (0.6% of their mean size), and by at most 0.03."], "outcome": "The top is a saddle that was converged on DFT's forces, with a negative curvature along its mode. DFT relaxations from its two sides gave the structures before and after it. Those could stop at 0.05 eV/Å, so either may be a shelf and no true minimum.", "top_above_the_reactants_eV": {"rev-vdW-DF2": 1.24, "r²SCAN+rVV10": 1.58, "optB88-vdW": 1.16, "RPBE": 1.22, "range": "0.42 eV, 32% of their mean size (0.42 eV without RPBE)"}, "rates": {"about": "By transition-state theory, at kT/h over the highest in free energy of the top and the two sides, with no tunnelling, diffusion or count of equivalent paths. Where two fragments meet, a constant is per site, and is to be multiplied by both coverages. The adsorbate's atoms vibrate harmonically on a rigid slab, with imaginary modes and those under 50 cm⁻¹ raised to that, which understates the entropy of what is loosely bound.", "°C": [200, 300, 400], "forward": {"rev-vdW-DF2_zero_point_change_to_the_top_eV": -0.06, "rev-vdW-DF2_prefactor_over_the_top_at_300_°C_per_s": "2.8e+13", "log10_rate_constant_per_s": {"rev-vdW-DF2": [0.8, 3.0, 4.6], "r²SCAN+rVV10": [-2.9, 0.0, 2.1], "optB88-vdW": [1.6, 3.7, 5.2], "RPBE": [0.9, 3.2, 4.8], "range": [4.5, 3.7, 3.1], "range_without_RPBE": [4.5, 3.7, 3.1]}}, "backward": {"rev-vdW-DF2_zero_point_change_to_the_top_eV": 0.03, "rev-vdW-DF2_prefactor_over_the_top_at_300_°C_per_s": "7.1e+12", "log10_rate_constant_per_s": {"rev-vdW-DF2": [-2.4, 0.2, 2.1], "r²SCAN+rVV10": [0.4, 2.5, 4.0], "optB88-vdW": [-3.2, -0.4, 1.6], "RPBE": [-3.2, -0.4, 1.5], "range": [3.6, 2.9, 2.5], "range_without_RPBE": [3.6, 2.9, 2.4]}}}, "in_rev-vdW-DF2": {"apart": {"Ru(PF3)3*": "Ru to 4 Al; P to 1 Al (×2)", "Ru(PF3)2*": "Ru to 4 Al and 1 Ru; P to 1 Al (×2)", "PF3*": "P to 4 Al; F to 1 Al (×2)"}, "along_the_path": {"before": {"eV_against_the_top_on_the_structures_mesh": -1.23, "parting_Ru1–P3_Å": 2.2, "bonded": "Ru to 4 Al; P to 1 Al (×2)"}, "top": {"eV_against_the_top_on_the_structures_mesh": 0.0, "parting_Ru1–P3_Å": 3.42, "bonded": "Ru to 4 Al and 1 Ru; P to 1 Al (×3); F to 1 Al"}, "after": {"eV_against_the_top_on_the_structures_mesh": -0.03, "parting_Ru1–P3_Å": 3.84, "bonded": "Ru to 4 Al and 1 Ru; F to 1 Al; P to 1 Al (×2)"}}, "at_the_top": {"bonds_to_the_slab_Å": {"Ru1–Al(s)": [2.5, 2.57, 2.6, 2.65], "Ru1–Ru(s)": [3.01], "P3–Al(s)": [2.78], "F5–Al(s)": [2.27], "P7–Al(s)": [2.94], "P11–Al(s)": [2.95]}, "own_bonds_Å": {"F2–P3": 1.58, "P3–F4": 1.61, "P3–F5": 1.68, "Ru1–P7": 2.19, "F6–P7": 1.62, "P7–F8": 1.59, "P7–F9": 1.61, "Ru1–P11": 2.18, "F10–P11": 1.62, "P11–F12": 1.59, "P11–F13": 1.62}, "bader_charge_e": -2.36, "bader_charges_e": {"Ru1": -1.43, "F2": -0.78, "P3": 2.11, "F4": -0.8, "F5": -0.85, "F6": -0.83, "P7": 2.13, "F8": -0.79, "F9": -0.81, "F10": -0.81, "P11": 2.12, "F12": -0.79, "F13": -0.82}, "work_function_eV": {"clean": 3.39, "with_it": 4.67}, "d_band_centre_of_the_bonded_atoms_when_clean_eV": -1.23, "largest_move_of_a_slab_atom_Å": 0.15, "wavenumbers_cm-1": "39i 18 26 33 34 40 46 55 64 79 85 99 113 122 134 186 189 222 238 286 290 305 324 330 349 351 362 431 489 495 583 700 709 718 729 735 769 790 829", "structure_Å": "Ru1 0.00 0.00 1.66; F2 -0.69 2.73 4.00; P3 -0.26 3.28 2.58; F4 0.45 4.61 3.14; F5 -1.74 4.00 2.28; F6 -2.71 -1.63 2.82; P7 -1.70 -0.36 2.98; F8 -1.46 -0.61 4.53; F9 -2.88 0.72 3.19; F10 2.65 1.19 3.26; P11 1.70 -0.10 3.03; F12 1.45 -0.36 4.58; F13 2.91 -1.16 2.92; Ru(s) 0.03 0.07 -1.35; Al(s) 0.04 -2.00 0.15; Al(s) 0.05 2.12 0.07; Al(s) -2.03 0.10 0.09; Al(s) 2.08 0.10 0.11; Al(s) -2.07 4.30 0.05"}}, "notes": ["Whatever has over nine atoms other than H is in a wider cell than the rest. Each energy is taken against its own cell's clean slab."], "run_times": ["a search for a fragment's poses with the learned potential PET-MAD (139 atoms): 1,214 s on 16 vCPUs (AMD EPYC).", "a search for a step's saddles with the learned potential PET-MAD (139 atoms): 3,731 s on 16 vCPUs (Intel Xeon).", "rev-vdW-DF2 search for a saddle and its ends in our DFT code, with the learned potential PET-MAD choosing the steps, 2 runs (139 atoms): 954 to 1,509 s each on 16 vCPUs (AMD EPYC).", "rev-vdW-DF2 relaxation of a slab in our DFT code (126 atoms): 84 s on 16 vCPUs (AMD EPYC).", "rev-vdW-DF2 single point on a slab in our DFT code, with a search for lower electronic states, 3 runs (126 to 139 atoms): 52 to 956 s each on 16 vCPUs (AMD EPYC, Intel Xeon).", "r²SCAN+rVV10 single point on a slab in our DFT code, with a search for lower electronic states, 2 runs (126 to 139 atoms): 323 to 325 s each on 16 vCPUs (AMD EPYC).", "optB88-vdW single point on a slab in our DFT code, with a search for lower electronic states, 2 runs (126 to 139 atoms): 91 to 102 s each on 16 vCPUs (AMD EPYC).", "RPBE single point on a slab in our DFT code, with a search for lower electronic states, 2 runs (126 to 139 atoms): 63 to 156 s each on 16 vCPUs (AMD EPYC).", "searches for saddles and their ends with a learned potential, and not DFT (139 atoms): 16 s on one shared H100.", "rev-vdW-DF2 force constants of an adsorbate by finite differences in our DFT code, 3 runs (139 atoms): 713 to 1,723 s each on 16 vCPUs (AMD EPYC, Intel Xeon)."]}